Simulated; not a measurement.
{"title": "The residual resistivity of CuAl2 (θ phase) with Sb on sites of Al, 2.9 for each 100 of all its sites, which is 4% of its Al sites", "composition, at.%": {"Cu": 33.3, "Al": 63.8, "Sb": 2.9}, "the perfect crystal": "CuAl2 (θ phase), I4/mcm (140)", "series": ["The residual resistivity of CuAl2 (θ phase) with Sb on sites of Al", "The residual resistivity of CuAl2 (θ phase) with defects, about 3 for each 100 of all the crystal's sites", "The residual resistivity of aluminides with Sb on sites of Al, about 3 for each 100 of all the crystal's sites"], "method": "The Kubo–Greenwood formula, summed by our own script on the levels and velocities of plane-wave PAW DFT in VASP 6.6.1, in r²SCAN, PBEsol and LDA, all on structures that PBEsol relaxed at 400 eV on 2×2×2 k-points. Each method has one self-consistent run on each cell, on 8 other inequivalent k-points, at 400 eV, with a Gaussian smearing of 0.1 eV and the PBE PAW datasets Al, Cu and Sb. The runs have no spin, and no moments were tried. A periodic cell conducts perfectly by itself, so each one's conductivity, as a mean over directions, was summed with an added scattering rate η of 0.1 to 0.5 eV (a Lorentzian's half width), and fitted to 1/(ρ + aη) + cη. The result is the cells' mean ρ, and the extrapolation is our own. The atoms are at rest, so it leaves out phonons, as well as grain boundaries, surfaces, spin–orbit coupling and localisation beyond the cell.", "structures found by": "Three supercells of different shapes each had 70 Cu and 140 Al sites. In each, 6 random Al atoms were replaced by Sb. Each cell was shaken and relaxed on the learned potential PET-MAD, and PBEsol then relaxed its atoms and its cell. The disorder is frozen in, and wasn't annealed. We didn't calculate whether the crystal would hold so much, or would hold it in this form, so a real film may instead have other defects, clusters or a second phase.", "our tests": "We compared about 680 of our results with about 3 defects for each 100 sites, in PBEsol, with the dilute limit by another method and program, which they needn't match exactly. In hosts with ample carriers, about 530 defects with no spin gave a median of 0.99 times that limit, with four fifths between 0.78 and 1.22 times, and all between 0.3 and 2.5. Another 70 weak scatterers, whose limit is under 5 µΩ·cm, gave 0.8 to 2.3 times, and 34 that were run with spin 0.2 to 1.9. In semimetals and other hosts with few carriers, 46 gave 0.1 to 3.3 times. That leaves out the cases that we call unresolved and ten whose guests lay in another place, and no larger amount was compared. The functionals share these errors, so their spread is no bound on them.", "lab check": "This method narrowly passed its lab check on crystals. r²SCAN (or PBEsol, for three with moments) was off by a factor of 1.32 on average, where our limit for passing is 1.35, against the measured residual resistivities of 21 crystals with 2 to 26% of vacancies or solutes. It gave 0.6 to 1.3 times the measured value, but 3.5 times for one nitride whose perfect crystal is unstable. It put in the right order all ten pairs that differ only in amount, and whose measured values differ by over 20%. None had interstitials or exchanged atoms, and none was of NiAl, TiN, Ru, Mo, Rh or Ir.", "doubts": ["The perfect crystal should give zero, but gives 0.77 µΩ·cm in r²SCAN, 0.72 µΩ·cm in PBEsol and 0.66 µΩ·cm in LDA, as the fit can take low transitions between a crystal's own bands for scattering. This value may be too high by about as much."], "the methods' range, as % of their mean": 11, "each element's rough share of the states at the Fermi level within the atoms' spheres, in r²SCAN, %": {"Cu": 54, "Al": 43, "Sb": 3}, "the first cell": {"vectors, Å": [[-12.048, -6.03, 4.865], [-6.031, 12.065, -4.874], [-3.011, -9.029, -12.141]], "atoms, Å": [["Al", -16.01, -6.98, -7.29], ["Al", -15.95, -5.13, -9.72], ["Al", -17.11, -3.98, -7.21], ["Al", -14.1, 0.98, -12.14], ["Al", -13.01, -3.95, -9.7], ["Al", -13.08, -1.99, -12.09], ["Al", -14.08, -0.91, -9.69], ["Al", -5.04, -8.07, -9.72], ["Al", -9.96, -0.9, -12.1], ["Al", -9.98, 1.01, -14.6], ["Al", -11.04, 2.04, -12.15], ["Al", -14.12, -5.06, -7.27], ["Al", -13.02, -10.01, -4.86], ["Al", -13.04, -8.1, -7.28], ["Al", -14.11, -6.97, -4.88], ["Al", -11.09, -2.03, -9.72], ["Al", -9.99, -5.04, -9.78], ["Al", -11.14, -3.9, -7.28], ["Al", -8.05, 0.99, -12.14], ["Al", -7.02, -3.96, -9.78], ["Al", -6.97, -2.02, -12.16], ["Al", -8.07, -0.96, -9.74], ["Al", -8.05, -4.99, -7.28], ["Al", -12.98, 2.07, -9.72], ["Al", -6.91, -8.15, -7.28], ["Al", -8.07, -6.97, -4.77], ["Al", -5.07, -2.03, -9.79], ["Al", -10.01, 5.03, -12.13], ["Al", -3.98, -5.06, -9.77], ["Al", -11.12, -8.11, -4.81], ["Al", -15.95, -0.91, -7.23], ["Al", -16.0, 1.0, -9.74], ["Al", -17.07, 2.06, -7.35], ["Al", -14.06, 1.0, -7.3], ["Al", -13.0, -3.94, -4.86], ["Al", -13.02, -2.0, -7.28], ["Al", -14.06, -0.97, -4.85], ["Al", -11.08, 3.98, -9.71], ["Al", -10.01, -0.96, -7.28], ["Al", -9.98, 0.95, -9.71], ["Al", -11.09, 2.06, -7.29], ["Al", -2.07, -5.12, -7.34], ["Al", -6.98, 2.05, -9.71], ["Al", -7.02, 3.99, -12.08], ["Al", -8.09, 5.04, -9.7], ["Al", -11.09, -2.03, -4.85], ["Al", -9.99, -6.98, -2.44], ["Al", -10.01, -5.02, -4.78], ["Al", -11.11, -3.96, -2.39], ["Al", -8.09, 0.94, -7.31], ["Al", -7.03, -3.97, -4.76], ["Al", -7.11, -1.94, -7.29], ["Al", -8.08, -0.96, -4.83], ["Al", -17.11, -2.07, -4.87], ["Al", -3.92, -0.87, -7.31], ["Al", -16.01, -5.07, -4.85], ["Al", -5.06, 2.06, -7.31], ["Al", -5.08, -2.01, -4.78], ["Al", -10.02, 5.05, -7.3], ["Al", -3.98, -5.11, -4.79], ["Al", -5.09, -3.95, -2.43], ["Al", -14.06, -5.02, -2.44], ["Al", -13.0, -8.04, -2.49], ["Al", -2.11, -0.85, -4.85], ["Al", -10.97, -7.96, 0.0], ["Al", -15.99, -0.94, -2.44], ["Al", -15.94, 0.93, -4.86], ["Al", -17.07, 2.06, -2.38], ["Al", -8.1, -5.06, -2.39], ["Al", -13.0, 2.07, -4.87], ["Al", -13.0, 3.97, -7.27], ["Al", -14.11, 5.08, -4.86], ["Al", -14.09, 0.97, -2.43], ["Al", -13.02, -3.97, 0.0], ["Al", -13.0, -2.04, -2.43], ["Al", -14.1, -0.95, -0.01], ["Al", -11.1, 3.99, -4.89], ["Al", -10.03, -0.97, -2.41], ["Al", -9.99, 0.96, -4.86], ["Al", -11.1, 2.05, -2.43], ["Al", -8.13, 6.97, -7.26], ["Al", -6.99, 2.02, -4.95], ["Al", -6.98, 3.95, -7.31], ["Al", -8.13, 5.09, -5.0], ["Al", -11.11, -2.06, 0.01], ["Al", -16.03, 5.07, -2.43], ["Al", -10.01, -5.07, 0.01], ["Al", -11.12, -3.97, 2.41], ["Al", -8.13, 0.9, -2.42], ["Al", -7.0, -3.97, 0.01], ["Al", -7.0, -2.04, -2.41], ["Al", -8.09, -0.96, 0.01], ["Al", -5.04, 3.98, -4.96], ["Al", -3.97, -0.94, -2.4], ["Al", -4.02, 1.01, -4.89], ["Al", -4.92, 1.91, -2.42], ["Al", -2.05, 0.97, -2.44], ["Al", -6.95, 8.14, -4.94], ["Al", -0.97, -2.02, -2.37], ["Al", -2.05, -0.94, 0.02], ["Al", -14.13, 6.98, -2.44], ["Al", -12.98, 2.06, -0.01], ["Al", -13.01, 3.97, -2.46], ["Al", -17.11, -3.98, -12.22], ["Al", -5.08, -2.05, -0.01], ["Al", -10.16, 4.96, -2.43], ["Al", -10.07, 7.03, -4.93], ["Al", -11.17, 8.14, -2.45], ["Al", -14.1, -5.05, -12.12], ["Al", -13.04, -10.03, -9.71], ["Al", -10.0, 0.95, -0.01], ["Al", -14.07, -7.03, -9.72], ["Al", -6.98, 2.02, 0.08], ["Al", -11.17, -3.93, -12.04], ["Al", -17.09, 4.01, -0.03], ["Al", -3.88, 5.13, -2.45], ["Al", -15.99, 0.98, -0.01], ["Al", -8.03, -0.91, -14.59], ["Al", -11.14, -8.13, -9.75], ["Al", -16.01, -0.91, -12.2], ["Al", -10.05, -11.06, -9.72], ["Al", -11.11, -10.02, -7.27], ["Al", -8.05, -5.06, -12.1], ["Al", -6.96, -9.97, -9.72], ["Al", -3.96, 0.95, 0.02], ["Al", -8.05, -6.99, -9.78], ["Al", -17.07, -8.03, -9.73], ["Al", -3.98, -6.97, -12.16], ["Al", -13.02, -2.05, 2.42], ["Al", -5.08, -3.95, -12.16], ["Al", -14.12, -11.09, -7.3], ["Al", -19.14, -4.07, -9.72], ["Al", -19.07, -2.04, -12.23], ["Al", -14.16, -12.98, -4.85], ["Cu", -18.04, -5.99, -8.5], ["Cu", -6.02, 0.01, -10.94], ["Cu", -15.05, -3.01, -10.93], ["Cu", -15.02, -3.02, -8.48], ["Cu", -12.07, 0.06, -13.35], ["Cu", -12.04, 0.02, -10.93], ["Cu", -15.08, -9.04, -6.08], ["Cu", -15.02, -9.01, -3.66], ["Cu", -12.1, -6.0, -8.5], ["Cu", -12.09, -6.0, -6.05], ["Cu", -9.06, -2.99, -10.96], ["Cu", -9.05, -3.02, -8.51], ["Cu", -9.0, -9.06, -6.05], ["Cu", -15.04, 3.04, -8.51], ["Cu", -6.06, -6.07, -8.5], ["Cu", -6.07, -6.08, -6.04], ["Cu", -18.08, 0.05, -8.5], ["Cu", -18.04, -0.03, -6.09], ["Cu", -15.06, -3.0, -6.07], ["Cu", -15.06, -3.0, -3.65], ["Cu", -12.03, 0.02, -8.5], ["Cu", -12.04, 0.02, -6.07], ["Cu", -9.04, 3.0, -10.92], ["Cu", -9.04, 3.0, -8.51], ["Cu", -12.05, -6.01, -3.65], ["Cu", -12.06, -6.03, -1.22], ["Cu", -9.05, -3.02, -6.05], ["Cu", -9.06, -2.99, -3.61], ["Cu", -6.02, -0.01, -8.51], ["Cu", -6.02, -0.02, -6.08], ["Cu", -6.03, -6.02, -3.62], ["Cu", -12.08, 6.04, -6.08], ["Cu", -3.01, -2.93, -6.07], ["Cu", -3.05, -2.99, -3.63], ["Cu", -6.0, 6.0, -8.5], ["Cu", -6.04, 6.04, -6.1], ["Cu", -15.07, 3.02, -6.09], ["Cu", -15.07, 3.01, -3.66], ["Cu", -15.05, -3.0, -1.23], ["Cu", -3.03, 3.04, -3.67], ["Cu", -12.05, 0.02, -3.64], ["Cu", -12.05, 0.01, -1.22], ["Cu", -9.04, 3.0, -6.1], ["Cu", -9.07, 3.01, -3.67], ["Cu", -12.07, -6.04, 1.21], ["Cu", -12.07, -6.02, 3.64], ["Cu", -9.05, -3.01, -1.19], ["Cu", -9.05, -3.02, 1.22], ["Cu", -6.05, 0.02, -3.64], ["Cu", -6.04, 0.01, -1.2], ["Cu", -9.05, 9.06, -6.09], ["Cu", -9.06, 9.1, -3.67], ["Cu", -15.04, 3.01, -1.23], ["Cu", -18.04, -5.99, -10.94], ["Cu", -12.07, 6.06, -3.66], ["Cu", -12.06, 6.05, -1.22], ["Cu", -12.05, -0.01, 1.2], ["Cu", -15.07, -9.05, -8.5], ["Cu", -9.06, 3.0, -1.2], ["Cu", -12.05, -6.03, -10.91], ["Cu", -5.96, 6.06, -3.7], ["Cu", -8.98, -2.97, -13.36], ["Cu", -12.07, -12.06, -8.5], ["Cu", -12.08, -12.03, -6.08], ["Cu", -9.04, -9.05, -10.92], ["Cu", -9.01, -9.08, -8.5], ["Cu", -3.02, 3.03, -1.23], ["Cu", -6.0, -6.02, -10.93], ["Cu", -9.03, 3.06, -15.8], ["Cu", -9.01, 3.04, -13.36], ["Sb", -17.2, -2.13, -9.71], ["Sb", -9.94, -6.93, -7.28], ["Sb", -5.14, -3.89, -7.27], ["Sb", -18.94, 2.15, -4.87], ["Sb", -8.19, 6.94, -2.45], ["Sb", -6.86, 3.84, -2.46]]}, "run_times": ["relaxations with the learned potential PET-MAD, and not DFT, 4 runs (210 atoms): 29 to 43 s each on 4 vCPUs (AMD EPYC).", "PBEsol relaxation, in VASP, 4 runs (210 atoms): 405 to 2,927 s each on 32 vCPUs (AMD EPYC, Intel Xeon).", "r²SCAN single point with optical matrix elements, in VASP, 6 runs (210 atoms): 1,344 to 3,557 s each on 32 vCPUs (AMD EPYC, Intel Xeon).", "PBEsol single point with optical matrix elements, in VASP, 6 runs (210 atoms): 1,406 to 2,220 s each on 32 vCPUs (AMD EPYC, Intel Xeon).", "LDA single point with optical matrix elements, in VASP, 6 runs (210 atoms): 1,351 to 2,367 s each on 32 vCPUs (AMD EPYC)."]}